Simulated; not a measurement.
{"formula": "Ni9CuSb2", "space_group": "P4/mmm", "property": "electric field gradients and quadrupole couplings", "method": {"name": "r²SCAN", "program": "our DFT code", "known_error": "In our tests on 74 crystals, none a known magnet or with a U, 83 quadrupole couplings lay typically 10% from the measured ones, but small ones can be far off, and in four salts with nearly degenerate d orbitals Fe's Mössbauer splittings were mostly 1.6 to 3 times too large."}, "notes": ["The gradients are for atoms at rest. Vzz is the tensor's principal value of largest size. A coupling is the size of eQVzz/h, for the isotope's tabulated quadrupole moment Q (Stone, IAEA, INDC(NDS)-0833, 2021). A site's number counts its element's sites in the structure's order.", "Spin–orbit coupling is left out, which can move the gradients at and beside Sb. In our tests it moved some heavy elements' by next to nothing, and Bi's in Bi₂Se₃ by over half.", "The gradient at Ni1, Ni2, Ni3 and Ni4 is less sure than the known error says. In our repeats of gradients over 0.3 × 10²¹ V/m² that passed our other checks, our DFT code's and VASP's sizes differed by over a quarter at 17 of 48 sites of Ni and 12 of 44 of Ir, against 4% of all others.", "The gradients are those of the magnetic state, whose order, uneven filling of the orbitals or slight distortion can give a site a gradient or an asymmetry that the structure's symmetry forbids. Where it makes a site's atoms differ, the largest is given. An NQR line leaves out the hyperfine field of that order, which would split it.", "The remaining notes are on the crystal's structure and ground state.", "r²SCAN can give a metal moments that are too large, or that the real one lacks, and can choose the wrong order."], "caution": "Some of these results are doubtful; see the notes after them.", "structure": {"cell": {"a": 3.658, "c": 10.723}, "sites": [["Ni", "1a", 0, 0, 0], ["Ni", "2e", 0, 0.5, 0.5], ["Ni", "2g", 0, 0, 0.332], ["Ni", "4i", 0, 0.5, 0.1534], ["Cu", "1c", 0.5, 0.5, 0], ["Sb", "2h", 0.5, 0.5, 0.3225]], "relaxed_in": "r²SCAN", "starting_structure": "a calculated one from the Alexandria database"}, "values": {"sites": {"Ni1": {"Vzz_1e21_V_per_m2": 2.91, "asymmetry": 0.0, "isotope": "61Ni", "quadrupole_coupling_size_MHz": 11.4, "highest_NQR_line_MHz": 5.69}, "Ni2": {"Vzz_1e21_V_per_m2": -5.02, "asymmetry": 0.21, "isotope": "61Ni", "quadrupole_coupling_size_MHz": 19.7, "highest_NQR_line_MHz": 9.91}, "Ni3": {"Vzz_1e21_V_per_m2": -5.4, "asymmetry": 0.0, "isotope": "61Ni", "quadrupole_coupling_size_MHz": 21.2, "highest_NQR_line_MHz": 10.6}, "Ni4": {"Vzz_1e21_V_per_m2": -1.22, "asymmetry": 0.88, "isotope": "61Ni", "quadrupole_coupling_size_MHz": 4.79, "highest_NQR_line_MHz": 2.69}, "Cu": {"Vzz_1e21_V_per_m2": 1.2, "asymmetry": 0.0, "Vzz_axis": "along c", "isotope": "63Cu", "quadrupole_coupling_size_MHz": 6.38, "highest_NQR_line_MHz": 3.19}, "Sb": {"Vzz_1e21_V_per_m2": 1.64, "asymmetry": 0.0, "isotope": "121Sb", "quadrupole_coupling_size_MHz": 21.6, "highest_NQR_line_MHz": 6.47}}}, "ground_state": {"method": "r²SCAN", "program": "our DFT code", "energy_above_hull_meV_per_atom": 36, "magnetic_order": "ferromagnetic"}, "notes_on_the_results": {"notes": ["By Löwdin's projections, Cu's d orbitals hold 9.75 electrons, and dxy + dx²−y² − (dxz + dyz)/2 − dz² is 0.00, with z along the axis of Vzz. These counts move charge from anions to cations, so they compare only between sites with like neighbours, and to about 0.03 electron. A positive imbalance makes Vzz more positive, but uneven p orbitals, which aren't counted, often outweigh it.", "At Ni1, Ni2, Ni3, Ni4 and Sb, a coarser mesh of k-points may change the gradient by up to a quarter, or by 0.04 × 10²¹ V/m² where it is small.", "Where the asymmetry is near 1, Vzz's sign and axis say little."]}, "run_times": {"this_property": ["Our DFT code, r²SCAN single point with electric field gradients, 2 runs (12 atoms, spin-polarised): 51 s (588 k-points) and 85 s (1,296 k-points) on 16 vCPUs (AMD EPYC).", "Our DFT code, r²SCAN single point (12 atoms, 784 k-points, spin-polarised): 58 s on 16 vCPUs (AMD EPYC).", "Together these used 52 vCPU-minutes."]}}